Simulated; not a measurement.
{"formula": "Ag2V4O11", "space_group": "C2/m", "property": "point defect", "of": {"defect": "interstitial V"}, "method": {"name": "HSE06 supercell at one k-point, with the atoms held where r²SCAN left them after a search in PBEsol, and corrected for its size", "program": "VASP 6.6.1, with our DFT code for the band gap and the permittivities, and pydefect 0.10.1 for the correction"}, "notes": ["Charges from +5 to +1 were calculated, in a supercell of 102 atoms whose images lie 10.1 Å apart. There, at one mean-value k-point, away from Γ, VASP relaxed 22 defect structures with PBEsol, and then, with r²SCAN, the best at each charge that the defect held. A relaxation stops, often at its first step in the second functional, once it is predicted to gain under 4 meV more in the first or 8 meV in the second, and that gain is counted. One that runs out of steps may have up to 50 meV left. The size correction (after Kumagai and Oba) uses a static permittivity of 10 to 51 by axis.", "VASP then ran HSE06 on four of the defect's structures and on the perfect cell, with the atoms held. Those are the states that were stable in r²SCAN or might become so, with any other spin that lay lowest in PBEsol but that neither of the two could hold, and the hybrid hasn't tested any other charge. The valence-band top is the perfect cell's highest level, moved by r²SCAN's step from its k-point to the true top, and the gap of 1.9 eV is HSE06's by our DFT code.", "Only its likeliest places were calculated, so a lower one may have been missed. Only the nearest neighbours are listed, so longer bonds may be left out.", "The remaining notes are on the crystal's structure and ground state.", "r²SCAN puts Cu's and Ag's filled d levels too high, so such a compound's gap is typically 0.8 to 1.5 eV too narrow, and can close."], "caution": "Some of these results are doubtful; see the notes after them.", "structure": {"cell": {"a": 15.271, "b": 3.542, "c": 9.449, "beta": 127.24}, "sites": [["Ag", "4i", 0.1172, 0, 0.7261], ["V", "4i", 0.1461, 0, 0.15], ["V", "4i", 0.3663, 0, 0.5776], ["O", "2a", 0, 0, 0], ["O", "4i", 0.1652, 0, 0.4092], ["O", "4i", 0.1782, 0, 0.0172], ["O", "4i", 0.3187, 0, 0.3584], ["O", "4i", 0.3465, 0, 0.7819], ["O", "4i", 0.5005, 0, 0.3119]], "relaxed_in": "r²SCAN", "starting_structure": "a measured one from the Crystallography Open Database"}, "values": {"host_band_gap_eV": 1.9, "stable_charges": null, "transition_levels": [{"charges": "+5/+4", "above_valence_band_eV": 0.88, "below_conduction_band_eV": 1.01}, {"charges": "+4/+2", "above_valence_band_eV": null, "below_conduction_band_eV": null}, {"charges": "+2/+1", "above_valence_band_eV": null, "below_conduction_band_eV": null}, {"charges": "+1/0", "above_valence_band_eV": null, "below_conduction_band_eV": null}]}, "ground_state": {"method": "r²SCAN", "program": "our DFT code", "energy_above_hull_meV_per_atom": 4, "magnetic_order": "none"}, "notes_on_the_results": {"notes": ["As the Fermi level rises through the gap, the defect's charge seems to go from +5 to +4, then +2, then +1, then 0. (+5/+4) lies 0.88 eV above the valence-band top and 1.01 eV below the conduction-band bottom. (+4/+2) isn't settled: at a charge of +2, its electron might trap itself in so polar a crystal, and no distortion that would trap it was calculated. (+2/+1) isn't settled: at a charge of +2, its electron might trap itself in so polar a crystal, and no distortion that would trap it was calculated. (+1/0) isn't settled: at a charge of +1, a further electron may well be held like the one before it, but this method can't show by how much. It isn't known whether the defect can turn negative.", "Counting from the valence-band top, the study from r²SCAN's energies, in the same gap, has (+5/+4) at 1.21 eV; (+4/+3) at 1.45 eV; (+3/+2) not settled; (+2/+1) not settled; (+1/0) not settled. Not all of that study's levels are settled.", "At a charge of +3, it has 5 O at 1.74 to 1.93 Å. At a charge of +4, with one unpaired electron and 84% of the atoms' spin on one V, it has 5 O at 1.76 to 1.88 Å. At a charge of +5, it has 5 O at 1.75 to 1.87 Å.", "At a charge of +5, HSE06 leaves a force of 1.2 eV/Å, net of any in the perfect cell, on an atom, so that state might gain up to some tenths of an eV by relaxing.", "Where V has a partly filled d or f shell, its levels are less sure, since its structures and spins come from semilocal functionals, and a hybrid too can misplace such a shell. At a charge of +5 the correction for the cell's size is 1.7 eV. It takes the charge as a point, and hasn't been tested here at so high a charge, so what rests on that state is less sure than usual."], "on_the_method": {"known_error": "This sort of defect wasn't checked systematically, but donors' levels deeper than 0.1 eV were 0.3 eV from measured ones on average, and anion vacancies' 0.5 eV."}}, "run_times": {"this_property": ["Our DFT code, r²SCAN single point (17 atoms, 48 k-points): 9 s on 4 vCPUs (AMD EPYC).", "Our DFT code, HSE06 single point with band energies (17 atoms, 81 k-points, bands at 8 k-points): 3.9 min on 16 vCPUs (AMD EPYC).", "Our DFT code, r²SCAN single point with band energies (17 atoms, 108 k-points, bands at 4 k-points): 21 s on 4 vCPUs (AMD EPYC).", "Our DFT code, r²SCAN DFPT Γ-point phonons, permittivity and Born charges with their ground state (17 atoms, 120 k-points, further k-points of its own for the field's response): 73 s on 16 vCPUs (AMD EPYC).", "pydefect, finite-size charge corrections, 37 runs: 2 to 14 s each on 4 vCPUs, summing to 2.4 min.", "Its runs, timed or not, include those on the perfect crystal, and the semilocal search for the defect's structures."]}}